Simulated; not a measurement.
{"formula": "Cs3Sb2I9", "space_group": "P-3m1", "property": "relaxed structure and ground state", "method": {"name": "r²SCAN", "program": "ABINIT 10.8.3", "in_general": "The crystal is relaxed with density functional theory in ABINIT, a plane-wave PAW code, using r²SCAN, a meta-GGA functional, with spin. DFT starts from a learned potential's guess (PET-MAD or PET-OMat) where that lies near the starting structure, and from the starting structure too where the guess goes far. A few collinear magnetic orders are tried wherever a moment survives, and the relaxation keeps the starting symmetry unless such an order lowers it. All this is at 0 K, for perfectly ordered crystals, without zero-point energy, spin–orbit coupling, a Hubbard U or long-range dispersion forces. ABINIT's PAW files are the JTH set, which was made with PBE.", "caveats": ["Spin–orbit coupling, which is left out, may narrow this gap. In our tests on 207 iodides, pooled over methods from PBE and r²SCAN to hybrids and G₀W₀, it took 0.2 eV off the gap in the median, and up to 0.5."]}, "structure": {"cell": {"a": 8.543, "c": 10.516}, "sites": [["Cs", "1a", 0, 0, 0], ["Cs", "2d", "1/3", "2/3", 0.3277], ["Sb", "2d", "1/3", "2/3", 0.8127], ["I", "3e", 0.5, 0, 0], ["I", "6i", 0.1684, 0.8316, 0.6639]], "relaxed_in": "r²SCAN", "starting_structure": "a measured one from the Crystallography Open Database", "before_relaxation": {"space_group": "P-3m1", "cell": {"a": 8.435, "c": 10.39}, "sites": [["Cs", "1a", 0, 0, 0], ["Cs", "2d", "1/3", "2/3", 0.3257], ["Sb", "2d", "1/3", "2/3", 0.8096], ["I", "3e", 0.5, 0, 0], ["I", "6i", 0.1677, 0.8323, 0.6608]]}}, "values": {"volume_Å3_per_atom": 47.48, "density_g_per_cm3": 4.46, "formation_energy_eV_per_atom": -1.041, "band_gap_eV": 1.64, "least_direct_gap_eV": 1.65, "magnetic_order": "none"}, "measured": ["Measured at an unlisted temperature: a = 8.435 Å and c = 10.390 Å (Zhurnal Strukturnoi Khimii 40, 705, 1999; COD 1520793). The relaxed volume is 3.8% larger. In the measured cell, the relaxed fractional coordinates put every atom within 0.04 Å of its measured place."], "notes_on_the_results": {"notes": ["Relaxed Cs₃Sb₂I₉: space group P-3m1, 14 atoms in the primitive cell, 47.48 Å³ per atom, 4.46 g/cm³", "Neighbours: Cs1 has 12 I (6 at 4.27 and 6 at 4.33 Å) [CsI₁₂ cuboctahedron]. Cs2 has 12 I (3 at 4.24, 6 at 4.27 and 3 at 4.30 Å) [CsI₁₂ cuboctahedron]. Sb has 6 I (3 at 2.90 and 3 at 3.16 Å) [SbI₆ octahedron, angles 85 to 94°]. I1 has 2 Sb at 3.16 Å (180° apart) and 4 Cs (2 at 4.24 and 2 at 4.27 Å). I2 has 1 Sb at 2.90 Å and 4 Cs (2 at 4.27, 1 at 4.30 and 1 at 4.33 Å).", "Formation energy: −1.041 eV per atom, from bcc Cs (space group Im-3m), rhombohedral Sb (space group R-3m) and solid I₂ (space group Cmce).", "Magnetism: no moments survive from a start with parallel spins.", "Band gap (r²SCAN): 1.64 eV, indirect, from a point near k = (0.17, 0, 0) to Γ. At their nearest, the two edges' k-points lie 0.14 Å⁻¹ apart. The least direct gap is 1.65 eV, at Γ. Spin–orbit coupling, which is left out, may narrow this gap. In our tests on 207 iodides, pooled over methods from PBE and r²SCAN to hybrids and G₀W₀, it took 0.2 eV off the gap in the median, and up to 0.5. Here k is in the reciprocal axes of the conventional cell."]}, "run_times": {"this_calculation": ["ABINIT, r²SCAN single point (14 atoms, 9 k-points, spin-polarised, light settings): 5.0 min on 16 vCPUs (AMD EPYC).", "The learned potential PET-OMat, finite-difference Hessian to precondition DFT's relaxation, 2 runs (14 atoms): 8 to 9 s each on 4 vCPUs (AMD EPYC).", "ABINIT, r²SCAN relaxation, 2 runs (14 atoms): 18 min (9 k-points, 4 steps) and 21 min (36 k-points, 3 steps) on 16 vCPUs (AMD EPYC).", "ABINIT, r²SCAN single point with band energies (14 atoms, 18 k-points, bands at 58 k-points): 16 min on 16 vCPUs (AMD EPYC).", "Together these used 16 vCPU-hours."]}}